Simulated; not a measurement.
{"material": "amorphous SiO₂/largely crystalline HfO₂ with an oxide layer of 50% Pm and 50% Zr, at 3.6×10¹⁴ cations/cm²", "family": "thinner and thicker dipole layers between amorphous silica and largely crystalline hafnia", "design": {"dopant": "Pm", "codopant": "Zr", "share": 50, "cations": 4}, "added_cations_1e14_per_cm2": {"Pm": 1.81, "Zr": 1.81}, "method": "Learned potentials made this structure. NEP89 quenched the two films, and PET-MAD relaxed them, and then, with every mass set to 25 u, melted the middle of the stack at 5000 K, held it at 3200 K for 4.5 ps, cooled it to 1400 K in 9 ps and then to 100 K, and relaxed it. r²SCAN in our DFT code at 500 eV (PAW, Γ point, dipole correction) then relaxed it for up to 12 steps, towards 0.12 eV/Å. Atoms tagged 0 stayed where the potentials put them, and those tagged 2 moved as one body. The undoped stacks' and crystalline oxides' values were calculated beforehand in our DFT code, with the same PAW files. A threshold shift is the vacuum step of a blank, which is the same stack with a layer of HfO₂, less this stack's. The learned potential is poor for open 4f shells, so it melted La in place of Pm, and only the DFT relaxation tells the two apart. There Pm is trivalent, with its 4f electrons held in the core, so their levels are left out of the gap. The blank's layer has as many cations as this one. What HSE06 adds to the blank is taken from a blank with eight. No cell was tested for whether bonds still join the silica to the hafnia.", "check_against_measurements": "At this dose the method failed its check. With La, Al and Y, mean shifts from the blank were 0.165 V off, where predicting no shift gives 0.166, though the three came out in the measured order. From the stack with no layer, which wasn't the check's zero, they were 0.05 V off. The measured values were interpolated or scaled from other doses, and the other elements and quantities are unchecked at this one. No measured shift was compared for Pm. No measured shift was compared for Zr.", "limits": "There is no silicon channel, gate metal or fixed charge, and the layer was put at the interface by hand. The potentials have no explicit long-range electrostatics. PET-MAD's energies favour large dipoles more than r²SCAN's do, so it probably exaggerates differences between layers. The slab's free faces can set its gap. The melt's height is fixed by an assumed volume for each oxide, which the added thickness mostly repeats.", "note": "This is one small glass. Its step scatters from glass to glass by 0.6 to 1.2 V, depending on the layer, so only the mean of many is a prediction. A state's shares are as our DFT code divides it among the atoms, and another division would give other shares.", "caution": "Some of these results are doubtful; see the notes after them.", "zero_of_the_shifts": "The blank only adds HfO₂ to HfO₂, which should shift nothing, yet its vacuum step lies 0.21 ± 0.05 V from that of the stack with no layer, for an unknown cause. So the zero of these shifts is unsure by about that much, and those from the blank were mostly more negative than the measured ones.", "threshold_shift_of_all_cells_V": {"mean": -0.258, "standard_error": 0.069, "cells": 127, "mean_from_the_stack_with_no_layer": -0.045}, "r2SCAN": {"vacuum_step_hafnia_less_silica_eV": -0.878, "slab_gap_eV": 4.416, "highest_filled_state_shares": {"O": 0.94, "Si": 0.01, "Hf": 0.04, "Zr": 0.01, "Pm": 0.0}, "lowest_empty_state_shares": {"O": 0.4, "Si": 0.0, "Hf": 0.59, "Zr": 0.0, "Pm": 0.0}, "threshold_shift_V": -0.632, "largest_force_left_eV_per_angstrom": 0.113, "dopants": {"Pm": {"effective_coordination_number": 5.62, "oxygen_bond_angstrom": 2.385, "share_of_its_oxygens_on_Si": 0.33, "share_of_its_oxygens_on_Hf": 0.75}, "Zr": {"effective_coordination_number": 5.88, "oxygen_bond_angstrom": 2.111, "share_of_its_oxygens_on_Si": 0.17, "share_of_its_oxygens_on_Hf": 0.83}}, "Si_O_Si_bridges": 45, "oxygens_on_one_Si": 6, "O_O_bonds": 0}, "structure_from_the_learned_potentials": {"cell_angstrom": [10.5, 10.5, 28.0], "elements": "O O O O O O Si O Si Si Si O O O O O Si Si Si O O O O O O Si Si Si O O O Si O O O O Si O O O O Si O O O O Si Si O O Si Si O O Si O O O O O Si Si Si Si O O O Si O O O Si O O Hf O O Hf O Hf O O O Hf O Hf O O O O Hf O Hf Hf Hf Hf O O O O O O Hf O O O Hf O Hf O O O O Hf O O Hf Hf O O O Hf O O Hf O Hf O O O Hf Hf O O O Hf Hf O O O O Hf O O Zr Pm O O Zr O Pm O O O O", "tags": "10111001101101000101001001100010000101111001000010001111001111100101010121112212222122111221211121121122211112112222121221122112211122122111222111111111111", "positions_angstrom": [[8.035, 2.707, 9.834], [5.072, 6.774, 6.617], [5.193, 6.59, 10.221], [7.652, 4.727, 11.414], [5.973, 8.476, 14.27], [7.881, 7.636, 6.28], [1.552, 8.604, 6.622], [6.01, 8.691, 11.233], [4.919, 5.117, 9.597], [4.148, 9.952, 6.455], [8.128, 0.711, 11.953], [0.982, 6.479, 10.208], [2.979, 3.093, 6.524], [3.862, 1.946, 12.306], [3.766, 5.393, 8.347], [9.77, 1.144, 8.712], [4.413, 2.364, 6.756], [5.916, 9.175, 12.786], [8.202, 1.289, 9.116], [4.375, 4.164, 10.83], [1.189, 4.68, 8.106], [5.832, 3.13, 6.448], [1.922, 0.054, 12.361], [2.469, 7.542, 7.487], [9.342, 5.638, 5.559], [0.631, 6.862, 11.773], [3.474, 0.452, 11.973], [9.357, 4.074, 6.006], [6.7, 7.83, 8.472], [0.802, 9.751, 7.486], [9.807, 6.065, 12.18], [0.252, 5.694, 8.967], [4.373, 0.968, 5.908], [9.897, 6.681, 7.967], [2.63, 5.498, 6.024], [7.928, 7.119, 10.541], [3.447, 0.871, 8.909], [6.446, 4.645, 9.114], [0.667, 9.927, 10.092], [5.296, 3.726, 13.472], [7.506, 6.817, 13.085], [7.42, 2.819, 6.728], [1.883, 1.278, 8.726], [2.681, 4.073, 12.909], [0.444, 3.66, 5.918], [4.423, 2.023, 8.344], [1.805, 4.212, 6.649], [0.62, 0.262, 8.725], [7.294, 10.123, 12.936], [3.784, 10.035, 8.047], [9.432, 7.019, 6.426], [6.34, 7.835, 6.894], [4.416, 9.901, 12.811], [9.464, 4.873, 9.615], [6.449, 7.608, 10.084], [1.782, 6.495, 12.865], [8.34, 2.939, 5.32], [7.462, 1.465, 7.661], [5.884, 1.144, 15.05], [3.724, 0.334, 10.393], [4.132, 3.544, 12.37], [8.23, 6.172, 11.841], [2.104, 5.21, 13.894], [3.541, 6.37, 7.072], [8.438, 3.956, 7.404], [7.796, 0.308, 10.356], [2.795, 9.296, 5.75], [7.932, 4.294, 9.856], [5.598, 9.187, 6.33], [9.727, 0.351, 12.143], [0.24, 7.899, 5.883], [0.526, 9.99, 11.689], [7.849, 3.142, 20.662], [6.414, 2.999, 16.665], [10.187, 8.604, 16.94], [7.314, 4.853, 15.017], [7.848, 10.143, 20.663], [4.01, 1.388, 21.16], [1.266, 1.348, 18.869], [1.345, 6.637, 22.255], [7.892, 1.39, 22.62], [10.377, 6.639, 20.861], [10.376, 3.139, 20.863], [7.602, 3.287, 18.444], [2.64, 4.888, 22.631], [1.345, 3.137, 22.255], [8.935, 4.929, 19.049], [0.95, 7.737, 15.688], [9.083, 3.235, 17.04], [7.892, 4.89, 22.618], [6.6, 3.137, 22.249], [3.766, 8.48, 19.094], [9.262, 4.888, 21.147], [5.176, 1.381, 17.034], [2.473, 6.718, 18.576], [7.658, 10.161, 18.614], [0.199, 1.388, 22.675], [1.034, 5.618, 17.906], [8.896, 10.376, 16.993], [5.453, 1.387, 22.68], [8.706, 8.582, 15.277], [8.491, 1.5, 14.938], [1.346, 10.137, 22.255], [0.198, 4.889, 22.677], [2.599, 6.641, 20.673], [6.525, 8.363, 18.937], [10.393, 4.782, 16.592], [9.048, 8.401, 18.798], [7.566, 10.332, 15.208], [10.375, 10.138, 20.864], [1.256, 8.379, 18.449], [6.515, 1.412, 18.615], [5.123, 10.138, 20.868], [6.599, 6.637, 22.248], [2.64, 1.391, 22.632], [5.452, 8.387, 22.68], [5.107, 8.465, 17.542], [9.262, 1.388, 21.148], [3.31, 5.846, 14.766], [2.597, 3.142, 20.672], [7.85, 6.642, 20.662], [7.757, 6.565, 18.499], [3.506, 4.861, 18.922], [2.64, 8.39, 22.629], [4.012, 8.388, 21.158], [3.802, 1.328, 18.932], [7.59, 6.878, 15.053], [5.452, 4.888, 22.68], [7.892, 8.389, 22.617], [9.031, 1.395, 19.034], [2.358, 10.136, 18.468], [2.594, 2.999, 18.488], [0.198, 8.387, 22.677], [5.123, 3.138, 20.868], [6.372, 7.036, 16.684], [6.599, 10.137, 22.25], [9.263, 8.388, 21.147], [0.811, 4.826, 14.803], [9.011, 6.444, 16.743], [6.389, 9.98, 16.924], [5.124, 6.637, 20.866], [4.01, 4.887, 21.159], [2.597, 10.144, 20.673], [3.694, 7.086, 16.966], [7.004, 2.855, 14.38], [2.814, 8.15, 14.877], [0.4, 8.436, 12.097], [0.922, 10.322, 16.858], [10.312, 1.505, 17.44], [6.471, 4.988, 18.399], [4.976, 4.916, 16.393], [3.79, 10.006, 16.926], [3.799, 2.876, 16.871], [1.088, 3.12, 17.102], [7.622, 2.108, 12.518]]}, "structure_after_r2SCAN": {"cell_angstrom": [10.5, 10.5, 28.0], "elements": "O O O O O O Si O Si Si Si O O O O O Si Si Si O O O O O O Si Si Si O O O Si O O O O Si O O O O Si O O O O Si Si O O Si Si O O Si O O O O O Si Si Si Si O O O Si O O O Si O O Hf O O Hf O Hf O O O Hf O Hf O O O O Hf O Hf Hf Hf Hf O O O O O O Hf O O O Hf O Hf O O O O Hf O O Hf Hf O O O Hf O O Hf O Hf O O O Hf Hf O O O Hf Hf O O O O Hf O O Zr Pm O O Zr O Pm O O O O", "tags": "10111001101101000101001001100010000101111001000010001111001111100101010121112212222122111221211121121122211112112222121221122112211122122111222111111111111", "positions_angstrom": [[8.058, 2.704, 9.831], [5.072, 6.774, 6.617], [5.218, 6.538, 10.232], [7.708, 4.76, 11.434], [5.783, 8.348, 14.118], [7.881, 7.636, 6.28], [1.552, 8.604, 6.622], [5.969, 8.704, 11.123], [4.935, 5.086, 9.568], [4.148, 9.952, 6.455], [8.068, 0.672, 11.837], [0.994, 6.526, 10.156], [2.979, 3.093, 6.524], [3.98, 1.921, 12.376], [3.766, 5.393, 8.347], [9.77, 1.144, 8.712], [4.413, 2.364, 6.756], [5.861, 9.124, 12.688], [8.202, 1.289, 9.116], [4.37, 4.08, 10.731], [1.189, 4.68, 8.106], [5.832, 3.13, 6.448], [1.878, 0.176, 12.317], [2.469, 7.542, 7.487], [9.342, 5.638, 5.559], [0.682, 6.909, 11.719], [3.453, 0.486, 11.967], [9.357, 4.074, 6.006], [6.7, 7.83, 8.472], [0.802, 9.751, 7.486], [9.846, 6.137, 12.148], [0.252, 5.694, 8.967], [4.373, 0.968, 5.908], [9.897, 6.681, 7.967], [2.63, 5.498, 6.024], [7.966, 7.089, 10.39], [3.447, 0.871, 8.909], [6.477, 4.628, 9.111], [0.66, 9.917, 10.08], [5.366, 3.897, 13.313], [7.513, 7.1, 12.833], [7.42, 2.819, 6.728], [1.883, 1.278, 8.726], [2.684, 4.024, 12.78], [0.444, 3.66, 5.918], [4.423, 2.023, 8.344], [1.805, 4.212, 6.649], [0.62, 0.262, 8.725], [7.209, 10.107, 12.821], [3.784, 10.035, 8.047], [9.432, 7.019, 6.426], [6.34, 7.835, 6.894], [4.321, 9.817, 12.742], [9.489, 4.856, 9.62], [6.452, 7.577, 10.053], [1.93, 6.508, 12.686], [8.34, 2.939, 5.32], [7.462, 1.465, 7.661], [6.083, 1.357, 14.731], [3.73, 0.376, 10.395], [4.17, 3.539, 12.299], [8.281, 6.244, 11.75], [2.154, 5.207, 13.736], [3.541, 6.37, 7.072], [8.438, 3.956, 7.404], [7.755, 0.245, 10.263], [2.795, 9.296, 5.75], [7.953, 4.29, 9.87], [5.598, 9.187, 6.33], [9.656, 0.299, 12.097], [0.24, 7.899, 5.883], [0.515, 10.017, 11.675], [8.026, 3.413, 20.228], [6.527, 3.284, 16.28], [10.393, 8.841, 16.524], [7.574, 5.089, 14.691], [8.025, 10.414, 20.229], [4.187, 1.66, 20.726], [1.431, 1.611, 18.466], [1.522, 6.909, 21.821], [8.069, 1.662, 22.186], [10.554, 6.911, 20.427], [10.553, 3.41, 20.429], [7.74, 3.506, 18.061], [2.816, 5.159, 22.197], [1.522, 3.409, 21.821], [9.147, 5.189, 18.577], [1.141, 8.011, 15.291], [9.187, 3.448, 16.667], [8.069, 5.161, 22.184], [6.776, 3.408, 21.816], [3.93, 8.743, 18.659], [9.439, 5.16, 20.713], [5.292, 1.622, 16.66], [2.631, 6.989, 18.153], [7.828, 10.388, 18.215], [0.376, 1.659, 22.242], [1.202, 5.846, 17.593], [9.087, 10.609, 16.622], [5.629, 1.658, 22.247], [8.805, 8.828, 14.891], [8.71, 1.799, 14.661], [1.522, 10.408, 21.822], [0.375, 5.16, 22.243], [2.775, 6.913, 20.24], [6.66, 8.628, 18.556], [10.433, 5.023, 16.374], [9.204, 8.654, 18.412], [7.791, 10.639, 14.928], [10.552, 10.409, 20.43], [1.421, 8.636, 18.034], [6.665, 1.649, 18.197], [5.3, 10.409, 20.434], [6.776, 6.908, 21.815], [2.816, 1.662, 22.198], [5.629, 8.658, 22.246], [5.266, 8.724, 17.122], [9.439, 1.66, 20.714], [3.383, 5.793, 14.598], [2.774, 3.414, 20.238], [8.026, 6.913, 20.228], [7.893, 6.831, 18.124], [3.731, 5.134, 18.436], [2.817, 8.662, 22.195], [4.188, 8.659, 20.724], [3.958, 1.61, 18.521], [7.715, 7.09, 14.801], [5.629, 5.159, 22.246], [8.068, 8.661, 22.183], [9.184, 1.651, 18.623], [2.516, 10.408, 18.04], [2.727, 3.276, 18.072], [0.375, 8.658, 22.243], [5.3, 3.409, 20.434], [6.527, 7.196, 16.426], [6.776, 10.408, 21.816], [9.44, 8.659, 20.713], [0.792, 4.974, 14.55], [9.181, 6.757, 16.394], [6.57, 10.206, 16.549], [5.3, 6.908, 20.432], [4.187, 5.159, 20.725], [2.774, 10.415, 20.239], [3.863, 7.339, 16.532], [7.155, 3.112, 14.122], [3.082, 8.07, 14.421], [0.488, 8.467, 12.099], [1.09, 10.588, 16.47], [10.475, 1.754, 17.033], [6.634, 5.208, 18.096], [5.097, 5.127, 16.219], [3.978, 10.309, 16.543], [3.927, 3.125, 16.466], [1.204, 3.392, 16.746], [7.576, 2.086, 12.325]]}, "notes_on_the_results": {"known_limit": "Where our DFT code holds a lanthanide's 4f shell in the core, it uses pslibrary's PAW files with an added f projector. That projector was set by agreement with VASP, so a repeat in VASP isn't wholly independent. "}, "run_times": ["melt and quench of 2 cells with the learned potential PET-MAD, 64 runs (155 atoms): 2,363 to 4,359 s each on 4 vCPUs (AMD EPYC, Intel Xeon).", "r²SCAN relaxation in our DFT code, 127 runs (155 atoms): 109 to 729 s each on 16 vCPUs (AMD EPYC, Intel Xeon).", "HSE06 single point in our DFT code, 4 runs (155 atoms): 402 to 594 s each on 16 vCPUs (AMD EPYC)."]}